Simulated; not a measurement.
{"formula": "Sr2Rh3CuGa4", "space_group": "P-4m2", "property": "orbital make-up of the electronic states", "method": {"name": "r²SCAN, with Löwdin's projections of the states", "program": "our DFT code", "known_error": "In our tests on 61 crystals, our DFT code and VASP agreed within 0.05 eV on a centre and 1 point on a share nine times in ten, but another choice of orbitals often changes a share by 10 to 60% of itself, and typically moves a centre by 0.1 eV, or by 0.3 for an early metal's d and 0.7 for a metal's p."}, "notes": ["Our DFT code projects the states on free atoms' orbitals, made orthogonal by Löwdin's method, and our own script averages over energy, so counts and shares are approximate.", "A shell's centre is the mean energy of the middle 80% of its filled states, over all its element's atoms, and its marks are the means around their 10% and 90% points. Its count includes its share of the bonds, so a formally empty shell has one too.", "Energies are from the Fermi level, and states are counted down to −12 eV, or −17 for Ga 4s and Ga 4p. A shell may have gaps between its marks, so its centre is a mean and needn't be a level. Weight in a distant band can pull a mark far out, and the centre too.", "Densities of states are of both spins, and are converged to about 5%, except beside narrow peaks and in dips. Those at the Fermi level are averaged over about 0.1 eV, so beside a steep edge they take in its tail.", "The rest of the states lies in shells that aren't named, such as most elements' outer s, or in no orbital, as between the atoms. Most metals' empty p shells aren't projected on, so their neighbours' counts and shares take in part of that weight.", "The empty d shell of Sr is projected on for the shares, and not for the counts.", "The d shell of Sr is wide enough to take in part of the neighbours' states, so its weight at the Fermi level can be too high."], "values": {"filled_shells": {"Rh 4d": {"electrons_per_atom": 8.5, "centre_eV": -2.36, "lower_mark_eV": -4.0, "upper_mark_eV": -1.2}, "Cu 3d": {"electrons_per_atom": 9.7, "centre_eV": -3.34, "lower_mark_eV": -3.9, "upper_mark_eV": -2.5}, "Ga 4s": {"electrons_per_atom": 1.3, "centre_eV": -6.7, "lower_mark_eV": -8.3, "upper_mark_eV": -2.6}, "Ga 4p": {"electrons_per_atom": 2.2, "centre_eV": -2.81, "lower_mark_eV": -5.6, "upper_mark_eV": -0.5}}, "states_at_the_fermi_level_per_eV_per_atom": 0.51, "mean_states_per_eV_per_atom_in_ranges_from_the_fermi_level": {"−1.5 to 0 eV": 0.46, "−0.3 to 0 eV": 0.5, "0 to 0.3 eV": 0.52, "0 to 1.5 eV": 0.51}, "shares_at_the_fermi_level_percent": {"Ga 4p": 37, "Rh 4d": 32, "Sr 4d": 15, "Ga 4s": 5, "Cu 3d": 2, "the rest": 8}, "states_at_the_fermi_level_per_eV_per_atom_of_its_element": {"Sr 4d": 0.38, "Rh 4d": 0.55, "Cu 3d": 0.13, "Ga 4s": 0.064, "Ga 4p": 0.47}}, "structure": {"cell": {"a": 4.319, "c": 10.15}, "sites": [["Sr", "2g", 0, 0.5, 0.2462], ["Rh", "1a", 0, 0, 0], ["Rh", "2g", 0, 0.5, 0.6265], ["Cu", "1b", 0.5, 0.5, 0], ["Ga", "1c", 0.5, 0.5, 0.5], ["Ga", "1d", 0, 0, 0.5], ["Ga", "2g", 0, 0.5, 0.8769]], "relaxed_in": "r²SCAN", "starting_structure": "a calculated one from the Alexandria database"}, "ground_state": {"method": "r²SCAN", "program": "our DFT code", "energy_above_hull_meV_per_atom": 68, "magnetic_order": "none"}, "notes_on_the_results": {"notes": ["Within 1.5 eV of the Fermi level the density of states, per eV and atom and averaged over about 0.1 eV, is highest (0.63) at −1.30 eV. Within 1.5 eV of the Fermi level it is lowest (0.35) at −0.70 eV."]}, "run_times": {"this_property": ["Our DFT code, r²SCAN single point with density of states, 2 runs (10 atoms, 256 k-points, 1,575-point k-mesh for the density of states): 32 to 37 s each on 16 vCPUs (AMD EPYC).", "Of these, the runs added for the analysis of the shells (methods run: r²SCAN) used 9.9 vCPU-minutes.", "Of these, the runs added for the analysis of the Fermi level (methods run: r²SCAN) used 8.5 vCPU-minutes.", "A calculation may also rest on runs that weren't added for it."]}}